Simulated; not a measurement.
{"formula": "BiIn2CrS6", "space_group": "P2_1/m", "property": "band gap", "method": {"name": "HSE06, without phonons or spin–orbit coupling", "program": "dft", "known_error": "In our tests HSE06 left no gap in two magnets that are measured to have one of about 1 eV or more."}, "notes": ["The calculation keeps the crystal's symmetry, so it could miss a gap that needs orbitals or charges to order, or atoms to pair.", "The remaining notes are on the crystal's structure and ground state.", "Without a U, r²SCAN+rVV10 can turn an insulating sulfide or selenide with moments into a metal, as r²SCAN did GaV₄S₈ in our tests, though most such metals had no gap in HSE06 either.", "r²SCAN+rVV10 can give a metal moments that are too large, or that the real one lacks, and can choose the wrong order."], "caution": "The crystal's structure or ground state is in some doubt; see the notes after the results.", "structure": {"cell": {"a": 11.129, "b": 3.828, "c": 12.235, "beta": 116.25}, "sites": [["Bi", "2e", 0.2022, 0.25, 0.11], ["In", "2e", 0.592, 0.25, 0.1431], ["In", "2e", 0.9671, 0.25, 0.7208], ["Cr", "2e", 0.2719, 0.25, 0.5935], ["S", "2e", 0.0718, 0.25, 0.4273], ["S", "2e", 0.2298, 0.25, 0.7616], ["S", "2e", 0.5887, 0.25, 0.9315], ["S", "2e", 0.6065, 0.25, 0.3695], ["S", "2e", 0.7347, 0.25, 0.723], ["S", "2e", 0.9605, 0.25, 0.1061]], "relaxed_in": "r²SCAN+rVV10", "starting_structure": "a calculated one from the Open Quantum Materials Database"}, "values": {"band_gap_eV": 0.0}, "ground_state": {"method": "r²SCAN+rVV10", "program": "dft", "energy_above_hull_meV_per_atom": 128, "band_gap_eV": 0.0, "band_gap_with_spin_orbit_eV": 0.0, "magnetic_order": "antiferromagnetic", "kind_of_order_is_decided_in_this_method": false}, "notes_on_the_results": {"notes": ["The remaining notes are on the crystal's structure and ground state.", "Started from a learned potential's guess instead, DFT relaxes the crystal into another form, with space group P2_1/m and 23.88 Å³ per atom, which is 34 meV per atom lower, and which the energy above the hull doesn't count.", "The magnetic order is undecided, since the lowest states are too close to rank with confidence."]}, "run_times": {"this_property": ["HSE06 single point with band energies, 2 runs (40 atoms, 6 k-points, bands at 10 k-points, spin-polarised): 2.2 to 2.5 min each on 32 vCPUs (AMD EPYC).", "PBEsol+U single point, 2 runs (40 atoms, 4 k-points, spin-polarised): 19 to 24 s each on 4 vCPUs (AMD EPYC).", "PBEsol+U search for the lowest filling of the orbitals (40 atoms, 4 k-points, spin-polarised, light settings): 87 s on 4 vCPUs (AMD EPYC).", "Together these used 2.7 vCPU-hours."]}}